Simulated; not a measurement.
{"formula": "Gd3Al2", "space_group": "P4_2/mnm", "property": "Bader charges", "method": {"name": "r²SCAN, with Bader's analysis of the density", "program": "our DFT code", "known_error": "In our tests on over 100 crystals, our DFT code's and VASP's mean charges of an element differed by 0.01 e in the median, and by about 0.3 e at most, in perchlorates, where our DFT code's match a calculation with all the electrons."}, "notes": ["Sites are numbered by element in the order of the structure's list, and are given only where an element's atoms differ by 0.05 e or more.", "A Bader charge is not an oxidation state: in a salt it's usually smaller, and in an alloy it also counts how the atoms share the space.", "Our own script averages the atoms' charges, and gives any maximum of the density on a bond between two like atoms of a non-metal or metalloid to those atoms.", "Electrons between the atoms, as in an electride, count as an atom's unless the density has a maximum there.", "The remaining notes are on the crystal's structure and ground state.", "r²SCAN can choose the wrong magnetic order in a metal."], "caution": "The crystal's structure or ground state is in some doubt; see the notes after the results.", "structure": {"cell": {"a": 8.37, "c": 7.574}, "sites": [["Gd", "4d", 0, 0.5, 0.25], ["Gd", "4f", 0.1493, 0.1493, 0], ["Gd", "4g", 0.2887, 0.7113, 0], ["Al", "8j", 0.3842, 0.3842, 0.1872]], "relaxed_in": "r²SCAN", "starting_structure": "a calculated one from the Open Quantum Materials Database"}, "values": {"mean_charges_e": {"Gd": 0.88, "Al": -1.32}, "charges_of_unlike_sites_e": {"Gd1": 0.7, "Gd2": 1.03, "Gd3": 0.9}, "mean_basin_volumes_Å3": {"Gd": 24.6, "Al": 29.5}}, "ground_state": {"method": "r²SCAN", "program": "our DFT code", "energy_above_hull_meV_per_atom": 0, "magnetic_order": "ferromagnetic"}, "notes_on_the_results": {"notes": ["The remaining notes are on the crystal's structure and ground state.", "Learned potentials relaxed some other structures of this formula and put them higher, and DFT didn't calculate them, so one may still be lower."]}, "run_times": {"this_property": ["Our DFT code, r²SCAN single point with Bader charges (20 atoms, 180 k-points, spin-polarised): 79 s on 16 vCPUs (AMD EPYC)."]}}